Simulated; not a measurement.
{"material": "A monolayer of SnS, of SnS's type, at +2% biaxial strain", "series": ["A monolayer of SnS: the biaxial strain changes"], "method": "Plane-wave PAW DFT in VASP, with static nuclei and a dipole correction, for a free-standing layer. It's relaxed in r²SCAN+rVV10 at 500 eV and 10×10 k-points, and everything is relaxed again in each of r²SCAN, PBEsol and LDA. The strain is from each method's own relaxed lattice (positive is tensile), and is held. No larger cell was tried, so an antipolar or other form could lie lower. HSE06 gives single points on the r²SCAN+rVV10 structures, at 350 eV and 8×8 k-points. Levels are generalised Kohn–Sham ones, on the mesh and the lines of symmetry, or for HSE06 on its mesh and at the main method's edges and valleys. Spin–orbit coupling is left out unless it's named, and starts with spin were tried in r²SCAN+rVV10. The layer's type of structure is assumed, and it may never have been made in that form. The polar form is tested by shaking it and relaxing it again without symmetry, in one cell. A reversal is the same in every cell, on the polar form's lattice. Its path is a climbing-image elastic band without symmetry, by way of the lowest of several forms that lie midway between the polarities. Any other of those that lies under that band's top gets a band too, and the lowest top, to within 1%, is the barrier. It's tested for a lower way beside it, by its curvatures or, if it's a midway form, by a shake. HSE06's barrier is only the highest of its energies at the summits and wells of r²SCAN+rVV10's path, and not its own saddle's. Real layers switch by nuclei and moving walls, so the barrier gives no coercive field or Curie temperature. The FFT grids are set by hand, so that compared runs share them, and VASP warns wherever one is under its accurate size.", "definitions": "The layer has two puckered planes, in a rectangular cell of 4 atoms. Its polar shift is the metals' along x (armchair), against the chalcogens that they face across the layer. The polarisation is the dipole per area, from Berry phases on the straight way from no shift, and the effective charge is a metal's share of that dipole over the shift. The barrier is the top of the path over the polar form, with that form's lattice held.", "known_errors": ["Against measurements, r²SCAN+rVV10's mean absolute error, as a share of their mean, is 0.4% for lattice constants (16 values; 8% in changes between like cases, with 15 of 16 the right way; mark met); 21% for polar displacements in the types of NbOI₂ and CuInP₂S₆ (8 values, mostly too low; 33% in changes between like cases, with 5 of 5 the right way; mark missed); 5% for the metals' pairing in NbOI₂'s type (3 values, mostly too high; 16% in changes between like cases, with 3 of 3 the right way; mark met); and it's right on whether one cell is polar, antipolar or centred for 17 of 17 compounds (mark met). The marks are our own, and were set beforehand. Nearly all those measurements are of bulk crystals, and some at room temperature. They don't include the lattices of SnS, SnSe, GeS or GeSe, on which the methods differ far more.", "Polarisations and barriers weren't checked against measurements. In an early sample of these monolayers, r²SCAN+rVV10's barriers differ from the RPA's by 4.6% (4 cases, mostly above, and 8% at worst). A barrier depends steeply on the lattice. Repeats with other shakes and four times the search found no lower form, and moved the relaxed barriers by up to 0.2 meV a cell in SnS, GeSe and In₂Se₃, and 2.5 meV (0.9%) in CuInP₂S₆.", "In an early sample, Quantum ESPRESSO differs from VASP by 0.1% (2 cases, mostly below, and 0.8% at worst) in the polarisation, and 3.0% (2 cases, and 47% at worst) in the barrier. Each such percentage is the sum of the differences' sizes over the sum of the values'. A later case can differ by more than the sample's worst.", "Band edges and gaps weren't checked against measurements. These methods' gaps, HSE06's included, are usually under a free layer's quasiparticle gap."], "verdict": {"r²SCAN+rVV10": "The polar form is a local minimum.", "r²SCAN": "The polar form is a local minimum.", "PBEsol": "The polar form is a local minimum.", "LDA": "The polar form is a local minimum.", "methods_agree_on_whether_it_has_a_stable_polar_form": "yes"}, "form_relaxed_from_a_polar_start": {"r²SCAN+rVV10": {"lattice_A": [4.423, 4.044], "thickness_A": 2.91, "polar_shift_A": 0.489}, "r²SCAN": {"lattice_A": [4.575, 4.025], "thickness_A": 2.9, "polar_shift_A": 0.575}, "PBEsol": {"lattice_A": [4.17, 4.126], "thickness_A": 2.77, "polar_shift_A": 0.249}, "LDA": {"lattice_A": [4.108, 4.081], "thickness_A": 2.78, "polar_shift_A": 0.216}, "r²SCAN+rVV10_bonds_A": ["Sn: 1 S at 2.57, 2 S at 2.68, 2 S at 3.40"], "tension_along_x_and_y_N_per_m": {"r²SCAN+rVV10": [0.59, 1.08], "r²SCAN": [0.53, 1.02], "PBEsol": [0.84, 1.22], "LDA": [0.87, 1.22]}, "polarisation_pC_per_m": {"r²SCAN+rVV10": 356.0, "r²SCAN": 392.0, "PBEsol": 210.0, "LDA": 193.0, "HSE06": 354.0}, "effective_charge_e": {"r²SCAN+rVV10": 4.1, "r²SCAN": 3.9, "PBEsol": 4.5, "LDA": 4.7, "HSE06": 4.0}, "gap_eV": {"r²SCAN+rVV10": 1.998, "r²SCAN": 2.051, "PBEsol": 1.306, "PBEsol with spin–orbit coupling": 1.275, "LDA": 1.25, "HSE06": 2.356}, "valence_and_conduction_edges_against_the_vacuum_above_eV": {"r²SCAN+rVV10": [-5.048, -3.05], "r²SCAN": [-5.11, -3.059], "PBEsol": [-4.644, -3.338], "PBEsol with spin–orbit coupling": [-4.647, -3.372], "LDA": [-4.756, -3.506], "HSE06": [-5.235, -2.88]}, "their_places": {"r²SCAN+rVV10": ["Γ", "0.80 of the way from Γ to Y"], "PBEsol with spin–orbit coupling": ["0.79 of the way from Γ to X", "0.80 of the way from Γ to X"], "HSE06": ["Γ", "0.80 of the way from Γ to Y"]}}, "other_forms'_energies_on_that_lattice_meV_per_cell": {"with no polar shift": {"r²SCAN+rVV10": 183.5, "r²SCAN": 310.23, "PBEsol": 15.79, "LDA": 9.97, "HSE06": 170.49}, "with the shift turned along y": {"r²SCAN+rVV10": 151.32, "r²SCAN": 267.51, "PBEsol": 6.15, "LDA": 3.15}, "with the cell's two metals shifted opposite ways": {"r²SCAN+rVV10": 88.91, "r²SCAN": 108.2, "PBEsol": "relaxes to no shift", "LDA": "relaxes to no shift"}, "relaxed from a start with the two planes slid opposite ways, and the metals close together between the chalcogens": {"r²SCAN+rVV10": 337.21, "r²SCAN": 263.92, "PBEsol": 393.89, "LDA": 432.64}}, "reversal_with_the_lattice_held": {"barrier_meV_per_cell": {"r²SCAN+rVV10": 126.82, "r²SCAN": 201.12, "PBEsol": 6.96, "LDA": 4.05, "HSE06": 116.91}, "methods_agree_that_the_top_is_above_the_polar_form": "yes", "route": {"r²SCAN+rVV10": "By the form with the cell's two metals shifted opposite ways, with a top on each side of that.", "r²SCAN": "By the form with the cell's two metals shifted opposite ways, with a top on each side of that.", "PBEsol": "By the form with the shift turned along y, with a top on each side of that.", "LDA": "By the form with the shift turned along y, with a top on each side of that."}, "r²SCAN+rVV10_path": {"note": "The second half is the first one's image.", "distance_over_all_atoms_A": [0.0, 0.17, 0.35, 0.54, 0.72, 0.91], "energy_meV_per_cell": [0.0, 32.7, 100.2, 126.8, 107.8, 88.9], "polar_shift_A": [0.49, 0.4, 0.28, 0.14, 0.05, 0.0], "bonds_at_the_top_A": ["Sn: 1 S at 2.54, 1 S at 2.76, 1 S at 2.93, 1 S at 3.12, 1 S at 3.28", "Sn: 1 S at 2.55, 1 S at 2.71, 1 S at 2.77, 1 S at 3.29, 1 S at 3.34"], "largest_force_left_at_the_top_eV_per_A": 0.008}}, "r²SCAN+rVV10_structure_relaxed_from_a_polar_start": {"cell_A": [[4.4226, 0.0, 0.0], [0.0, 4.044, 0.0], [0.0, 0.0, 17.0]], "fractional_positions": {"Sn": "0.1007 0.0000 0.5856; 0.6007 0.5000 0.4144", "S": "0.4902 0.5000 0.5626; 0.9902 0.0000 0.4374"}}, "run_times": ["r²SCAN+rVV10 relaxation in VASP, 3 runs (4 atoms): 389 to 1,069 s each on 16 vCPUs (AMD EPYC).", "r²SCAN+rVV10 relaxation in VASP, 6 runs (4 atoms): 230 to 1,038 s each on 8 vCPUs (AMD EPYC, Intel Xeon).", "r²SCAN+rVV10 single point and bands in VASP (4 atoms): 162 s on 16 vCPUs (AMD EPYC).", "r²SCAN+rVV10 elastic band in VASP, 2 runs (4 atoms): 328 to 1,922 s each on 32 vCPUs (AMD EPYC).", "r²SCAN+rVV10 Berry phases in VASP (4 atoms): 384 s on 16 vCPUs (AMD EPYC).", "r²SCAN relaxation in VASP, 6 runs (4 atoms): 269 to 623 s each on 8 vCPUs (AMD EPYC, Intel Xeon).", "r²SCAN single point and bands in VASP (4 atoms): 96 s on 16 vCPUs (AMD EPYC).", "r²SCAN relaxation in VASP, 2 runs (4 atoms): 389 to 418 s each on 16 vCPUs (AMD EPYC).", "r²SCAN elastic band in VASP (4 atoms): 1,779 s on 32 vCPUs (AMD EPYC).", "r²SCAN Berry phases in VASP (4 atoms): 489 s on 16 vCPUs (AMD EPYC).", "PBEsol relaxation in VASP, 8 runs (4 atoms): 63 to 520 s each on 8 vCPUs (AMD EPYC, Intel Xeon).", "PBEsol single point and bands in VASP (4 atoms): 74 s on 16 vCPUs (AMD EPYC).", "PBEsol single point and bands with spin–orbit coupling in VASP (4 atoms): 317 s on 32 vCPUs (AMD EPYC).", "PBEsol elastic band in VASP (4 atoms): 548 s on 32 vCPUs (AMD EPYC).", "PBEsol Berry phases in VASP (4 atoms): 179 s on 16 vCPUs (AMD EPYC).", "LDA relaxation in VASP, 8 runs (4 atoms): 73 to 615 s each on 8 vCPUs (AMD EPYC, Intel Xeon).", "LDA single point and bands in VASP (4 atoms): 58 s on 16 vCPUs (Intel Xeon).", "LDA elastic band in VASP (4 atoms): 688 s on 32 vCPUs (AMD EPYC).", "LDA Berry phases in VASP (4 atoms): 127 s on 16 vCPUs (Intel Xeon).", "HSE06 single point in VASP, 4 runs (4 atoms): 537 to 1,307 s each on 32 vCPUs (AMD EPYC, Intel Xeon).", "r²SCAN+rVV10 single points with spin in VASP (4 atoms): 689 s on 16 vCPUs (AMD EPYC).", "r²SCAN+rVV10 single points with spin in VASP (4 atoms): 408 s on 8 vCPUs (AMD EPYC).", "HSE06 Berry phases in VASP (4 atoms): 1,560 s on 16 vCPUs (AMD EPYC)."]}